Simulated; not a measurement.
{"formula": "Rh2CrSi", "space_group": "Cmcm", "property": "plasma frequency and Fermi velocity", "method": {"name": "r²SCAN", "program": "The DFT code and BoltzTraP2 26.3.1", "known_error": "In our tests on 28 metals, its plasma frequencies missed the measured ones by 13% in the median and were mostly too high, most of all in the magnets Fe and FeSn, at 1.7 and 2.6 times the measured."}, "notes": ["BoltzTraP2 interpolated the bands from 2058 irreducible k-points. The sums over the Fermi surface are at 300 K, without spin–orbit coupling, averaged over magnetic domains. The plasma frequency is Drude's, unscreened. All electrons are taken to have one mean free path λ, which isn't calculated. Correlations that make electrons heavier are left out.", "These are the figures of the magnetic order that is given, and can change much with that order.", "The remaining notes are on the crystal's structure and ground state.", "r²SCAN puts the magnetic metals Cr, Fe and Co too low in energy beside many of their compounds, so one that has been made can seem unstable, most of all where that element is among its competing phases.", "r²SCAN can give a metal moments that are too large, or that the real one lacks, and can choose the wrong order."], "caution": "The crystal's structure or ground state is in some doubt; see the notes after the results.", "values": {"plasma_frequency_eV": 2.48, "rms_fermi_velocity_1e5_m_per_s": 2.65, "resistivity_times_mean_free_path_1e-16_ohm_m2": 22.9, "lowest_plasma_frequency_eV": 2.0, "highest_plasma_frequency_eV": 2.79, "resistivity_times_mean_free_path_along_best_axis_1e-16_ohm_m2": 18.4, "resistivity_times_mean_free_path_along_worst_axis_1e-16_ohm_m2": 35.3}, "structure": {"cell": {"a": 2.853, "b": 10.57, "c": 7.092}, "sites": [["Rh", "8f", 0, 0.1311, 0.0446], ["Cr", "4c", 0, 0.4706, 0.25], ["Si", "4c", 0, 0.7552, 0.25]], "relaxed_in": "r²SCAN", "starting_structure": "a calculated one from the Alexandria database"}, "ground_state": {"method": "r²SCAN", "program": "dft", "energy_above_hull_meV_per_atom": 11, "magnetic_order": "antiferromagnetic"}, "notes_on_the_results": {"notes": ["The plasma frequency is 2.79 eV along a, 2.58 along c and 2.00 along b, with a root mean square of 2.48. On their own k-mesh, these sums have 0.45 states per eV and atom at the Fermi level.", "The resistivity times λ is 18.4 × 10⁻¹⁶ Ω m² along a, 20.9 along c and 35.3 along b, with a harmonic mean of 22.9.", "The remaining notes are on the crystal's structure and ground state.", "The crystal lies 11 meV per atom above another structure of this formula, one built by analogy with a form of Rh₂CrSn, in space group I4/mmm.", "In its magnetic order, a distortion strains the crystal by up to 0.3% and shifts atoms by up to 0.01 Å, which is averaged out in the structure that is given."]}, "run_times": {"this_property": ["r²SCAN single point with band energies, 12 runs (16 atoms, 420 k-points, spin-polarised): from 50 s (bands at 108 k-points) to 1.9 min (bands at 320 k-points) on 16 vCPUs (Intel Xeon), summing to 16 min.", "BoltzTraP2, band interpolation and Boltzmann transport, 4 runs (16 atoms, 16 bands): from 3 s (108 irreducible k-points) to 24 s (2,058 irreducible k-points) on 4 vCPUs (AMD EPYC), summing to 34 s.", "Together these used 4.3 vCPU-hours."]}}